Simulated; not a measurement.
{"material": "amorphous Ti₀.₇Nb₀.₃O₂.₁₅ on GaN", "family": "amorphous insulators on GaN and silicon carbide", "design": {"channel": "GaN", "host": "Ti", "guest": "Nb", "share": 0.3, "nitrogen": 0}, "what": "one cell of amorphous Ti₀.₇Nb₀.₃O₂.₁₅", "formula": "Nb10Ti23O71", "method": "Quenched from the melt with the learned potential PET-MAD, which also gave the vibrations, and relaxed with its cell in r²SCAN (our DFT code). The gap with vibrations is from one snapshot, so its difference from the gap at rest is noisy. A gap is at Γ. It passes over one filled level for every 20 anions, and up to as many empty ones that are spread over fewer than ten atoms. The optical permittivity is from r²SCAN in VASP.", "check_against_measurements": {"summary": "Barriers for holes were compared with 18 photoemission values from three groups, mostly of simple oxides on GaN. A change of insulator within one group's values was 0.63 eV off, against 1.03 eV for predicting no change, but among the metal oxides alone it was hardly better than predicting no change. Barriers for electrons failed the same check (1.6 eV off, no better than no change), and oxynitrides, the interface's own dipole and the other properties are unchecked.", "properties": {"barrier for holes": {"bar": "missed, with an error in a change of 0.63 eV, where 0.5 was allowed and predicting no change gives 1.03", "least_change_taken_as_resolved": "0.65 eV"}}, "failed": {"barrier for electrons": "an error in a change of 1.63 eV, against a bar of 0.50 and 1.60 for predicting no change"}}, "known_limit": "Against 12 measured cases on GaN and SiC, ten of this method's conduction edges were within about 0.8 eV, as often high as low. MgO's was about 3 eV too low, and that of an oxide of Al and Ti 1.5 eV too high. So a change in the barrier for electrons between insulators was no better than predicting none.", "caveats": ["By our own rule, a cell is partly crystallised if its cations' strongest Bragg peak is over half a perfect crystal's. Glassy ones have 0.15 to 0.4 of it, and some lie between.", "The hybrid's gaps of these glasses can miss those of real films by about 2 eV either way. Silica's is 9.9 eV against a measured 8.9 (Afanas'ev and Stesmans, 2000), and MgO's barriers on GaN are 2.3 eV for holes and 0.1 for electrons, against a measured 1.2 and 2.8 (Supardan and colleagues, 2019)."], "quench_ps": 14.1, "partly_crystallised": false, "density_g_cm3": 3.028, "optical_permittivity_zz": 3.508, "gap_ev": {"r2scan": 3.456, "hse06": 4.527, "dielectric_dependent_pbe0": 5.616, "dielectric_dependent_pbe0_with_vibrations": 5.589}, "cations": {"Nb": {"anions_around": 5.7, "median_bond_angstrom": 1.961}, "Ti": {"anions_around": 5.043, "median_bond_angstrom": 1.88}}, "largest_force_left_ev_angstrom": 0.035, "structure_from_learned_potential": {"lattice_angstrom": [[12.106, 0.0, 0.0], [0.0, 12.106, 0.0], [0.0, 0.0, 12.106]], "sites_fractional": [["O", 0.1202, 0.0645, 0.5948], ["O", 0.1879, 0.8506, 0.698], ["Ti", 0.3239, 0.6008, 0.6962], ["O", 0.0122, 0.9792, 0.3728], ["Nb", 0.87, 0.6847, 0.6176], ["O", 0.5577, 0.4113, 0.6204], ["O", 0.5922, 0.1281, 0.61], ["O", 0.9389, 0.424, 0.3796], ["O", 0.8133, 0.8519, 0.6037], ["O", 0.0502, 0.3661, 0.5858], ["O", 0.4195, 0.5037, 0.8059], ["O", 0.6217, 0.4984, 0.9279], ["Ti", 0.3785, 0.9071, 0.4015], ["O", 0.2477, 0.6592, 0.8147], ["O", 0.842, 0.6525, 0.7667], ["Ti", 0.9544, 0.3831, 0.231], ["Ti", 0.4238, 0.3391, 0.1989], ["O", 0.6771, 0.3926, 0.4324], ["Ti", 0.2426, 0.977, 0.6594], ["O", 0.8423, 0.5221, 0.5682], ["Ti", 0.1967, 0.6278, 0.9521], ["O", 0.2533, 0.4635, 0.665], ["Nb", 0.6721, 0.3328, 0.2766], ["Nb", 0.5258, 0.023, 0.7087], ["O", 0.4439, 0.4074, 0.0613], ["Ti", 0.1197, 0.7455, 0.6093], ["O", 0.0022, 0.027, 0.7762], ["O", 0.9616, 0.5265, 0.1787], ["O", 0.3802, 0.4928, 0.4729], ["O", 0.1221, 0.5404, 0.4348], ["O", 0.4549, 0.122, 0.8023], ["O", 0.2231, 0.3454, 0.4466], ["O", 0.2957, 0.2862, 0.8984], ["Nb", 0.0163, 0.1674, 0.7104], ["O", 0.2634, 0.5024, 0.9787], ["O", 0.0854, 0.3097, 0.2402], ["Ti", 0.5601, 0.1374, 0.448], ["Nb", 0.2095, 0.7518, 0.2215], ["O", 0.7191, 0.0529, 0.4748], ["O", 0.6417, 0.706, 0.8415], ["O", 0.4795, 0.0195, 0.4037], ["Nb", 0.6824, 0.8213, 0.7467], ["Nb", 0.7433, 0.586, 0.8768], ["O", 0.7568, 0.2899, 0.6246], ["Ti", 0.5109, 0.4128, 0.4662], ["O", 0.7267, 0.2857, 0.9682], ["O", 0.8126, 0.8664, 0.8271], ["Ti", 0.3164, 0.1901, 0.7829], ["O", 0.8158, 0.6242, 0.0082], ["O", 0.7854, 0.0404, 0.7038], ["O", 0.336, 0.2505, 0.6473], ["O", 0.9093, 0.7064, 0.4573], ["Ti", 0.7171, 0.4241, 0.5923], ["Ti", 0.8655, 0.319, 0.9333], ["O", 0.8267, 0.88, 0.3622], ["O", 0.5708, 0.577, 0.4644], ["O", 0.7035, 0.4836, 0.7407], ["O", 0.5918, 0.9277, 0.8179], ["O", 0.6053, 0.8883, 0.6161], ["Ti", 0.2624, 0.4994, 0.3858], ["O", 0.4577, 0.665, 0.6531], ["O", 0.9817, 0.7987, 0.6849], ["O", 0.0927, 0.8235, 0.4829], ["Ti", 0.7246, 0.8974, 0.4762], ["Ti", 0.2139, 0.271, 0.3068], ["O", 0.055, 0.7739, 0.249], ["O", 0.2927, 0.4177, 0.2618], ["O", 0.5171, 0.3311, 0.8725], ["O", 0.5652, 0.2701, 0.152], ["O", 0.2445, 0.0587, 0.7837], ["Ti", 0.7699, 0.1364, 0.5971], ["O", 0.6313, 0.8035, 0.4206], ["Nb", 0.9707, 0.8251, 0.3738], ["Nb", 0.5521, 0.7058, 0.5314], ["O", 0.2626, 0.6358, 0.296], ["Ti", 0.6114, 0.3657, 0.0344], ["O", 0.399, 0.9649, 0.653], ["Ti", 0.3717, 0.4079, 0.9258], ["O", 0.4237, 0.7842, 0.4605], ["O", 0.8211, 0.3059, 0.2484], ["O", 0.1785, 0.1383, 0.3707], ["Ti", 0.1313, 0.0255, 0.4492], ["O", 0.8637, 0.462, 0.8925], ["O", 0.691, 0.694, 0.6217], ["Ti", 0.5556, 0.439, 0.7822], ["O", 0.2444, 0.6681, 0.5876], ["O", 0.2661, 0.9581, 0.4886], ["O", 0.6389, 0.191, 0.3316], ["O", 0.1493, 0.2468, 0.7259], ["O", 0.924, 0.1594, 0.5861], ["O", 0.9326, 0.2396, 0.8191], ["O", 0.2276, 0.7267, 0.0712], ["Nb", 0.9984, 0.4831, 0.5078], ["O", 0.6833, 0.4352, 0.1414], ["O", 0.5139, 0.4052, 0.3041], ["Ti", 0.2156, 0.3372, 0.6072], ["O", 0.9406, 0.3617, 0.0575], ["O", 0.4798, 0.2626, 0.4652], ["O", 0.0514, 0.5962, 0.966], ["Ti", 0.9011, 0.9256, 0.7268], ["O", 0.2957, 0.8691, 0.2721], ["O", 0.0215, 0.6152, 0.6157], ["Ti", 0.9355, 0.5289, 0.031], ["O", 0.336, 0.222, 0.225]]}, "structure_after_r2scan": {"lattice_angstrom": [[12.402, 0.062, 0.149], [0.062, 12.192, -0.126], [0.149, -0.126, 11.483]], "sites_fractional": [["O", 0.1409, 0.0855, 0.5976], ["O", 0.1983, 0.8479, 0.676], ["Ti", 0.3279, 0.586, 0.6767], ["O", 0.0229, 0.9598, 0.4033], ["Nb", 0.8825, 0.6797, 0.6156], ["O", 0.5666, 0.4115, 0.6226], ["O", 0.5945, 0.1237, 0.6062], ["O", 0.938, 0.3963, 0.3969], ["O", 0.815, 0.8427, 0.6067], ["O", 0.0457, 0.3424, 0.6107], ["O", 0.4167, 0.5056, 0.8007], ["O", 0.6108, 0.5112, 0.9367], ["Ti", 0.3815, 0.9164, 0.3876], ["O", 0.2305, 0.655, 0.7869], ["O", 0.8215, 0.673, 0.7702], ["Ti", 0.9543, 0.3861, 0.2301], ["Ti", 0.4213, 0.3517, 0.2064], ["O", 0.6834, 0.4072, 0.4315], ["Ti", 0.2519, 0.9783, 0.6532], ["O", 0.8502, 0.5145, 0.5793], ["Ti", 0.1872, 0.623, 0.9364], ["O", 0.242, 0.4488, 0.6907], ["Nb", 0.6753, 0.34, 0.2743], ["Nb", 0.5291, 0.0203, 0.7079], ["O", 0.4371, 0.4238, 0.0663], ["Ti", 0.1284, 0.7289, 0.6141], ["O", 0.0028, 0.0295, 0.7707], ["O", 0.949, 0.5299, 0.1921], ["O", 0.3755, 0.4871, 0.5154], ["O", 0.1086, 0.5193, 0.4308], ["O", 0.4549, 0.1129, 0.814], ["O", 0.2204, 0.3432, 0.4647], ["O", 0.3061, 0.2792, 0.9208], ["Nb", 0.0187, 0.17, 0.7085], ["O", 0.2486, 0.4972, 0.9659], ["O", 0.0936, 0.3359, 0.231], ["Ti", 0.5539, 0.1459, 0.4458], ["Nb", 0.2187, 0.7493, 0.2161], ["O", 0.731, 0.0414, 0.4627], ["O", 0.6344, 0.7141, 0.8529], ["O", 0.4761, 0.0299, 0.3891], ["Nb", 0.6887, 0.8175, 0.747], ["Nb", 0.7335, 0.5941, 0.8847], ["O", 0.7621, 0.2849, 0.6142], ["Ti", 0.5041, 0.4219, 0.4732], ["O", 0.7227, 0.2955, 0.9594], ["O", 0.8127, 0.876, 0.8337], ["Ti", 0.3169, 0.1756, 0.8021], ["O", 0.8088, 0.6288, 0.0206], ["O", 0.7956, 0.0408, 0.6942], ["O", 0.3333, 0.2359, 0.6619], ["O", 0.9075, 0.6941, 0.4522], ["Ti", 0.723, 0.42, 0.5902], ["Ti", 0.8587, 0.3305, 0.9276], ["O", 0.8415, 0.8669, 0.3573], ["O", 0.5541, 0.582, 0.4529], ["O", 0.7016, 0.4905, 0.7448], ["O", 0.6002, 0.9325, 0.8195], ["O", 0.611, 0.8867, 0.6122], ["Ti", 0.2546, 0.5171, 0.4182], ["O", 0.4461, 0.672, 0.6465], ["O", 0.987, 0.7949, 0.6803], ["O", 0.1, 0.7738, 0.4717], ["Ti", 0.7294, 0.8895, 0.4693], ["Ti", 0.2119, 0.2906, 0.3077], ["O", 0.0671, 0.7792, 0.2326], ["O", 0.3019, 0.4312, 0.2876], ["O", 0.5181, 0.3376, 0.8745], ["O", 0.5605, 0.2778, 0.1493], ["O", 0.2493, 0.043, 0.7948], ["Ti", 0.7869, 0.1318, 0.579], ["O", 0.636, 0.8018, 0.4052], ["Nb", 0.9813, 0.8132, 0.3702], ["Nb", 0.5512, 0.7126, 0.5232], ["O", 0.2588, 0.6392, 0.3087], ["Ti", 0.6046, 0.3695, 0.03], ["O", 0.404, 0.9701, 0.639], ["Ti", 0.3664, 0.4095, 0.927], ["O", 0.429, 0.7996, 0.453], ["O", 0.8198, 0.3112, 0.2424], ["O", 0.1608, 0.1525, 0.3478], ["Ti", 0.1335, 0.0469, 0.4441], ["O", 0.8591, 0.4739, 0.8885], ["O", 0.6811, 0.694, 0.6154], ["Ti", 0.555, 0.4486, 0.7859], ["O", 0.2403, 0.6347, 0.5568], ["O", 0.2574, 0.9645, 0.4683], ["O", 0.6446, 0.1987, 0.3359], ["O", 0.148, 0.2362, 0.7571], ["O", 0.9358, 0.151, 0.5681], ["O", 0.9231, 0.2425, 0.8146], ["O", 0.2359, 0.7132, 0.059], ["Nb", 0.9976, 0.4586, 0.5251], ["O", 0.6785, 0.4407, 0.1419], ["O", 0.5177, 0.4145, 0.3096], ["Ti", 0.2129, 0.3229, 0.6291], ["O", 0.9377, 0.3707, 0.0547], ["O", 0.4755, 0.2692, 0.4654], ["O", 0.0441, 0.6018, 0.9669], ["Ti", 0.9013, 0.9263, 0.7269], ["O", 0.3073, 0.8659, 0.253], ["O", 0.0227, 0.6032, 0.6264], ["Ti", 0.9286, 0.5365, 0.0338], ["O", 0.3314, 0.2379, 0.2216]]}, "run_times": ["r²SCAN and HSE06 on the channel's crystal in our DFT code (4 atoms): 11 s on 16 vCPUs (Intel Xeon).", "melt, quench and vibrations of the glass with PET-MAD, 6 runs (104 atoms): 1,478 to 1,916 s each on 4 vCPUs (AMD EPYC).", "r²SCAN relaxation of the glass in our DFT code, 6 runs (104 atoms): 357 to 1,342 s each on 16 vCPUs (AMD EPYC, Intel Xeon).", "levels of the glass in our DFT code, once with HSE06 and twice with dielectric-dependent PBE0, 6 runs (104 atoms): 288 to 648 s each on 16 vCPUs (AMD EPYC).", "melt and quench of the insulator on the channel with PET-MAD, 10 runs (284 atoms): 858 to 3,397 s each on 16 vCPUs (AMD EPYC, Intel Xeon).", "r²SCAN relaxation of the stack in our DFT code, 10 runs (374 atoms): 404 to 1,042 s each on 16 vCPUs (AMD EPYC, Intel Xeon)."]}